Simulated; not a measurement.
{"formula": "CaMg7Zn5", "space_group": "Imm2", "property": "relaxed structure and formation energy", "method": {"name": "r²SCAN", "program": "dft", "known_error": "On alloys and other crystals with few anions or none in our tests, it missed measured formation enthalpies by 0.05 eV per atom and volumes by 1.5% on average. Its competing phases and elements may have used any of our builds. Put on one zero, their energies agreed within 0.13 meV per atom in nine of ten, but about one magnetic run in fifty ended in another state."}, "notes": ["A learned potential took the relaxation's first steps, and DFT finished it. No distortion of lower symmetry was looked for, except any that an order of spins or orbitals brings, so the crystal may be unstable against one.", "The hull is built from a list of measured and predicted phases of these elements, in the same method. Most of those were relaxed by a learned potential and then loosely by DFT, which in a few left the potential's cell as it was.", "The states at the Fermi level are averaged over about 0.1 eV.", "A label such as Mg1 counts that element's sites, in the structure's order.", "The formation energy is relative to fcc Ca, hcp Mg and hcp Zn.", "Our list of phases has no other structure of this formula, so none was compared."], "values": {"formation_energy_eV_per_atom": -0.132, "energy_above_hull_meV_per_atom": 10, "cohesive_energy_eV_per_atom": 1.78, "band_gap_eV": 0.0, "states_at_fermi_level_per_eV_per_atom": 0.3, "unenhanced_sommerfeld_coefficient_mJ_per_K2_per_mol_of_atoms": 0.72, "density_g_per_cm3": 3.54, "volume_Å3_per_atom": 19.38, "magnetic_order": "none", "dimensions_of_bonding": 3, "is_polar": true, "nearest_neighbours_Å": {"Zn–Zn": 2.7, "Mg–Zn": 2.78, "Ca–Mg": 3.3}, "neighbours": {"Ca": "10 Mg at 3.30 to 3.50 Å and 10 Zn (2 at 3.39, 4 at 3.59 and 4 at 3.75 Å)", "Mg1": "6 Zn (4 at 2.86 and 2 at 2.98 Å), 7 Mg (1 at 2.96, 2 at 3.22 and 4 at 3.40 Å) and 1 Ca at 3.30 Å", "Mg2": "4 Zn at 2.96 Å, 9 Mg at 2.96 to 3.42 Å and 1 Ca at 3.46 Å", "Mg3": "4 Zn at 2.82 Å, 6 Mg (2 at 2.95, 2 at 2.97 and 2 at 3.10 Å) and 2 Ca at 3.50 Å [distorted icosahedron]", "Mg4": "5 Zn (2 at 2.78, 2 at 2.85 and 1 at 2.87 Å), 5 Mg at 2.95 to 3.22 Å and 2 Ca at 3.34 Å [distorted icosahedron]", "Mg5": "5 Zn (2 at 2.88, 2 at 2.99 and 1 at 3.07 Å), 8 Mg at 2.91 to 3.42 Å and 1 Ca at 3.34 Å", "Zn1": "4 Zn at 2.72 Å, 6 Mg (2 at 2.87, 2 at 2.98 and 2 at 3.07 Å) and 2 Ca at 3.39 Å [distorted icosahedron]", "Zn2": "3 Zn (1 at 2.70, 1 at 2.71 and 1 at 2.72 Å), 7 Mg at 2.78 to 2.99 Å and 2 Ca at 3.59 and 3.75 Å [icosahedron]"}, "lowest_mixture_of_other_formulas": [{"formula": "CaMgZn5", "space_group": "Pnma", "share_of_atoms": 0.538, "formation_energy_eV_per_atom": -0.263, "structure_is_from": "Alexandria"}, {"formula": "Mg", "share_of_atoms": 0.462}], "energy_above_that_mixture_meV_per_atom": 10}, "structure": {"cell": {"a": 5.404, "b": 9.592, "c": 9.722}, "sites": [["Ca", "2a", 0, 0, 0], ["Mg", "2a", 0, 0, 0.3393], ["Mg", "2a", 0, 0, 0.6442], ["Mg", "2b", 0, 0.5, 0.2705], ["Mg", "4d", 0, 0.295, 0.4964], ["Mg", "4d", 0, 0.3481, 0.9892], ["Zn", "2b", 0, 0.5, 0.7111], ["Zn", "8e", 0.2495, 0.2561, 0.7434]], "relaxed_in": "r²SCAN", "before_relaxation": {"source": "a calculated one from the Alexandria database", "space_group": "Imm2", "cell": {"a": 5.525, "b": 9.653, "c": 9.728}, "sites": [["Ca", "2a", 0, 0, 0], ["Mg", "2a", 0, 0, 0.34], ["Mg", "2a", 0, 0, 0.6458], ["Mg", "2b", 0, 0.5, 0.2708], ["Mg", "4d", 0, 0.2943, 0.4966], ["Mg", "4d", 0, 0.3479, 0.9898], ["Zn", "2b", 0, 0.5, 0.7127], ["Zn", "8e", 0.2498, 0.2558, 0.7439]]}}, "notes_on_the_results": {"notes": ["The relaxed crystal is itself among the listed phases, one from Alexandria.", "No lower state came from starting with parallel spins."]}, "run_times": {"relaxation_and_ground_state": ["The learned potential PET-MAD, first guess at the structure, which DFT may not use (13 atoms): 13 s on 4 vCPUs (AMD EPYC).", "r²SCAN single point, 4 runs (13 atoms): from 11 s (144 k-points, light settings) to 31 s (45 k-points, spin-polarised) on 4 vCPUs (AMD EPYC), summing to 92 s.", "r²SCAN single point (13 atoms, 360 k-points): 13 s on 16 vCPUs (AMD EPYC).", "r²SCAN relaxation, 2 runs (13 atoms, 4 steps): 13 s (160 k-points) and 25 s (360 k-points) on 16 vCPUs (AMD EPYC).", "r²SCAN single point with band energies (13 atoms, 160 k-points, bands at 145 k-points): 25 s on 16 vCPUs (AMD EPYC).", "Together these used 27 vCPU-minutes."]}}